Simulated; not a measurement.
{"formula": "Y4C2Te", "space_group": "Cmcm", "property": "magnetic moments under pressure", "method": {"name": "r²SCAN, from cells of slightly less and more volume with the shape and atoms relaxed, at 0 K", "program": "dft", "known_error": "In our tests of r²SCAN on three strongly magnetic metals, the net moment's fall with pressure was within 12% of the measured one in two of them, but three times too small in YFe₂, and in 29 crystals whose d ln m/d ln V was 1 or more, another meta-GGA found no magnetic order in half, and typically differed by a factor of two in the rest."}, "notes": ["The values leave out spin–orbit coupling.", "The remaining notes are on the crystal's structure and ground state.", "r²SCAN can give a metal moments that are too large, or that the real one lacks, and can choose the wrong order."], "values": {"log_moment_slope_with_log_volume": 0.23, "hydrostatic_bulk_modulus_GPa": 89.1}, "structure": {"cell": {"a": 3.814, "b": 12.4, "c": 12.799}, "sites": [["Y", "4a", 0, 0, 0], ["Y", "4c", 0, 0.4185, 0.25], ["Y", "8f", 0, 0.257, 0.6023], ["C", "8f", 0, 0.3641, 0.0604], ["Te", "4c", 0, 0.109, 0.25]], "relaxed_in": "r²SCAN", "starting_structure": "a calculated one from the Alexandria database"}, "ground_state": {"method": "r²SCAN", "program": "dft", "energy_above_hull_meV_per_atom": 26, "magnetic_order": "antiferromagnetic"}, "notes_on_the_results": {"notes": ["With 2% less and more volume (steps of 0.02 in ln V), and the shape and atoms relaxed, in the same magnetic order, the pressure changes by +1.86 and −1.71 GPa, which is a bulk modulus of 89.1 GPa. Each 1% of volume changes a by 0.29%, b by 0.36% and c by 0.35%.", "The integral of the spin density's size, which is 0.14 μB per atom, changes by −0.48% when squeezed and by +0.43% when stretched, so d ln m/d ln V is 0.23."]}, "run_times": {"this_property": ["r²SCAN relaxation in a fixed cell, 6 runs (28 atoms, 144 k-points, spin-polarised): from 89 s (1 step) to 4.6 min (3 steps) on 16 vCPUs, summing to 15 min."]}}